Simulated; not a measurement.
{"formula": "RbSb2O4(PO4)", "space_group": "C2/c", "property": "refractive index and optical absorption", "method": {"name": "r²SCAN by independent particles, moved to HSE06's gap, without excitons, local fields, phonons or spin–orbit coupling", "program": "dft", "known_error": "In our tests on 54 crystals with direct gaps over 1.2 eV, it missed the refractive index measured below the gap by 3% on average, while Abbe numbers were about a quarter too high, and absorption near the edge was often only half the measured."}, "notes": ["If p, d or f levels of Sb form a band edge, spin–orbit coupling mixes them, which can brighten a weak or forbidden transition, though not one that parity forbids, and can shrink the spread between polarisations.", "The remaining notes are on the crystal's structure and ground state.", "The gap in r²SCAN is typically 20 to 30% too narrow, by our tests."], "structure": {"cell": {"a": 12.537, "b": 7.14, "c": 15.101, "beta": 96.63}, "sites": [["Rb", "8f", 0.0314, 0.1187, 0.3895], ["Sb", "8f", 0.1772, 0.3697, 0.9368], ["Sb", "8f", 0.249, 0.3704, 0.2538], ["P", "8f", 0.0997, 0.3903, 0.6069], ["O", "8f", 0.0164, 0.3722, 0.9349], ["O", "8f", 0.1127, 0.447, 0.1742], ["O", "8f", 0.1274, 0.2022, 0.6537], ["O", "8f", 0.1636, 0.1849, 0.841], ["O", "8f", 0.1683, 0.1653, 0.026], ["O", "8f", 0.1705, 0.4209, 0.3557], ["O", "8f", 0.1712, 0.4224, 0.5322], ["O", "8f", 0.1862, 0.1197, 0.248]], "relaxed_in": "r²SCAN", "starting_structure": "a calculated one from the Materials Cloud three-dimensional crystals database, as copied in the data set Massive Atomic Diversity"}, "values": {"refractive_index_at_long_wavelengths": 1.73, "electronic_permittivity": 2.98, "refractive_index_at_589_nm": 1.75, "refractive_index_at_589_nm_by_polarisation": {"at 32° from a": 1.74, "at 26° from c": 1.75, "along b": 1.76}, "birefringence_at_long_wavelengths": 0.016, "birefringence_at_589_nm": 0.018, "abbe_number": 48, "onset_of_direct_absorption_at_1_per_μm_eV": 4.83, "onset_above_band_gap_eV": 0.51, "onset_of_direct_absorption_at_10_per_μm_eV": 5.68, "direct_absorption_at_589_nm_per_μm": 0, "efficiency_of_an_ideal_solar_cell_0.5_μm_thick_by_direct_absorption_percent": 0.0}, "ground_state": {"method": "r²SCAN", "program": "dft", "energy_above_hull_meV_per_atom": 0, "magnetic_order": "none"}, "notes_on_the_results": {"notes": ["Every transition is moved up by 1.13 eV, which makes the least direct gap 4.40 eV, as in HSE06. The band gap in HSE06 is 4.32 eV, and without phonons nothing is absorbed between the two.", "The transition across r²SCAN's least direct gap, at Γ, is weak: its Kane energy 2|p|²/m is 0.05 eV, as a mean over polarisations. The first transition at that point whose mean Kane energy is 1 eV or more lies 1.33 eV higher.", "Direct absorption that is under 1 per μm, but can still matter in a thick piece, begins at the least direct gap of 4.40 eV.", "Some polarisation reaches 1 per μm at 4.74 eV, and at 5.07 eV all of them do, a spread of 0.33 eV. The first polarisation lies along b and the last nearly perpendicular to the bc plane, 90° apart.", "Up to 11 eV, the mean ε₂, smoothed by 0.1 eV, has a peak of 1.2 at 7.6 eV.", "The onsets share the error of HSE06's gap. In our tests on crystals other than halides to which it gave 4 to 6 eV, HSE06 missed 14 measured band gaps by 0.4 eV on average, nearly always too narrow, and 28 edges of absorption by as much, either way."]}, "run_times": {"this_property": ["HSE06 single point with band energies (48 atoms, 9 k-points, bands at 5 k-points): 44 s on 16 vCPUs (AMD EPYC).", "r²SCAN single point with independent-particle optics (48 atoms, 30 k-points, 327 bands, k·p interpolation between the k-points): 58 s on 16 vCPUs (AMD EPYC).", "r²SCAN single point with independent-particle optics (48 atoms, 30 k-points, 1 k-point for the optics, 75 empty bands): 35 s on 16 vCPUs (AMD EPYC).", "Together these used 37 vCPU-minutes."]}}